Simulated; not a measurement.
{"formula": "Li3AlMo2O6(AsO4)2", "space_group": "P-1", "property": "electronic permittivity and Born charges", "method": {"name": "HSE06 perturbation theory, with the ions held, on the structure from r²SCAN", "program": "dft", "known_error": "In our tests of HSE06 on 19 crystals without moments, the electronic permittivity was typically 2% from the measured one, and at worst 35% too low."}, "notes": ["The indices and the reflectance, at normal incidence, hold well below the gap and above the vibrations, and the polarisability is by Clausius and Mossotti's relation. A single permittivity is a mean over directions, and the single index and the reflectance follow from the mean electronic permittivity. The principal indices are listed lowest first, and the birefringence is their spread.", "Tensors have x along a and y in the plane of a and b, and a Born tensor is that of the atom at its site's listed position, with a row for each direction of the field. An element's sites are numbered in the structure's order.", "The structure's stability wasn't tested in HSE06.", "The remaining notes are on the crystal's structure and ground state.", "In a wide-gap oxide of Ti, V, Nb, Ta, Mo or W, the gap in r²SCAN is typically 0 to 15% below the measured edge of absorption, by our tests."], "values": {"electronic_permittivity": 3.45, "refractive_index": 1.86, "principal_refractive_indices": [1.745, 1.857, 1.964], "birefringence": 0.219, "reflectance_below_the_gap": 0.09, "electronic_polarisability_Å3_per_formula_unit": 26.3, "electronic_permittivity_tensor": [[3.14, -0.21, -0.08], [-0.21, 3.49, 0.18], [-0.08, 0.18, 3.72]], "born_charges_e": [{"site": "Li1", "mean": 1.43, "tensor": [[1.6, -0.09, 0.1], [-0.02, 1.61, -0.26], [0.14, 0, 1.06]]}, {"site": "Li2", "mean": 1.21, "tensor": [[1.43, 0, -0.11], [0.04, 1.19, 0.26], [-0.16, 0.11, 1.01]]}, {"site": "Al", "mean": 3.82, "tensor": [[3.71, 0.21, -0.82], [0.06, 2.86, -0.2], [0.48, -0.24, 4.91]]}, {"site": "Mo", "mean": 5.21, "tensor": [[3.95, -0.91, -0.35], [-0.8, 5.35, 0.61], [-0.08, 1.03, 6.32]]}, {"site": "As", "mean": 3.72, "tensor": [[3.14, -0.18, 0.47], [-0.37, 4.24, 0.78], [-0.23, 0.19, 3.78]]}, {"site": "O1", "mean": -1.9, "tensor": [[-2.13, -0.23, -0.5], [-0.24, -1.47, -0.41], [-0.56, -0.19, -2.09]]}, {"site": "O2", "mean": -1.77, "tensor": [[-1.74, 0.42, -0.48], [0.56, -2.08, 0.5], [-0.39, 0.62, -1.49]]}, {"site": "O3", "mean": -2.01, "tensor": [[-1.3, -0.15, -0.12], [-0.22, -3.1, -1.11], [-0.12, -1.07, -1.62]]}, {"site": "O4", "mean": -1.47, "tensor": [[-1.89, 0.96, -0.3], [1.05, -1.67, 0.34], [-0.27, 0.24, -0.86]]}, {"site": "O5", "mean": -1.93, "tensor": [[-1.02, 0.15, 0.57], [0.03, -2.03, -1.04], [0.49, -1.35, -2.76]]}, {"site": "O6", "mean": -1.75, "tensor": [[-1.9, 0.05, 0.5], [0.06, -1.61, -0.29], [0.4, -0.2, -1.75]]}, {"site": "O7", "mean": -1.93, "tensor": [[-1.2, -0.17, 0.67], [-0.12, -1.05, 0.58], [0.61, 0.73, -3.54]]}]}, "structure": {"cell": {"a": 5.182, "b": 5.42, "c": 9.443, "alpha": 96.63, "beta": 101.77, "gamma": 106.2}, "sites": [["Li", "1a", 0, 0, 0], ["Li", "2i", 0.1856, 0.8851, 0.319], ["Al", "1h", 0.5, 0.5, 0.5], ["Mo", "2i", 0.4973, 0.3372, 0.8536], ["As", "2i", 0.1531, 0.7269, 0.677], ["O", "2i", 0.128, 0.3043, 0.4579], ["O", "2i", 0.133, 0.4779, 0.7684], ["O", "2i", 0.1596, 0.0033, 0.7911], ["O", "2i", 0.2788, 0.8337, 0.0927], ["O", "2i", 0.3241, 0.337, 0.038], ["O", "2i", 0.4349, 0.7922, 0.6068], ["O", "2i", 0.4449, 0.638, 0.3245]], "relaxed_in": "r²SCAN", "starting_structure": "a measured one from the Crystallography Open Database"}, "ground_state": {"method": "r²SCAN", "program": "dft", "energy_above_hull_meV_per_atom": 2, "magnetic_order": "none"}, "run_times": {"this_property": ["HSE06 single point (22 atoms, 18 k-points): 14 s on 16 vCPUs (AMD EPYC).", "HSE06 DFPT permittivity and Born charges with their ground state (22 atoms, 18 k-points, further k-points of its own for the field's response): 83 s on 16 vCPUs (AMD EPYC).", "Together these used 26 vCPU-minutes."]}}